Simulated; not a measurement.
{"formula": "NaAc3Mn2O9", "space_group": "P-3m1", "property": "band gap", "method": {"name": "HSE06, without phonons or spin–orbit coupling, but for the values that name the coupling", "program": "dft", "known_error": "In our tests on 44 magnetic insulators of 3d metals, HSE06 missed the measured gap, mostly an edge of absorption, by 0.7 eV on average, and was usually too wide."}, "notes": ["Excitations within a partly filled d shell can absorb light far below this gap.", "That is with the moments along c, and is only an estimate, since a magnet's band edges may be other states in the two methods.", "The remaining notes are on the crystal's structure and ground state.", "r²SCAN+U can choose the wrong magnetic order, or give one to a crystal that really has none."], "structure": {"cell": {"a": 5.587, "c": 6.879}, "sites": [["Na", "1a", 0, 0, 0], ["Mn", "2d", "1/3", "2/3", 0.3348], ["Ac", "1b", 0, 0, 0.5], ["Ac", "2d", "1/3", "2/3", 0.8377], ["O", "3f", 0.5, 0, 0.5], ["O", "6i", 0.1782, 0.8218, 0.1838]], "relaxed_in": "r²SCAN+U (U = 1.7 eV on Mn)", "starting_structure": "a calculated one from the Alexandria database"}, "values": {"band_gap_eV": 3.96, "gap_type": "indirect", "valence_top_at": "Γ", "conduction_bottom_at": "K", "least_direct_gap_eV": 4.21, "least_direct_gap_at": "K", "band_gap_with_spin_orbit_eV": 3.86, "sizes_of_the_largest_moments_within_atomic_spheres_μB": {"Mn": 2.54}}, "ground_state": {"method": "r²SCAN+U", "program": "dft", "energy_above_hull_meV_per_atom": 0, "band_gap_eV": 2.85, "band_gap_with_spin_orbit_eV": 2.76, "magnetic_order": "antiferromagnetic"}, "notes_on_the_results": {"notes": ["The gap with spin–orbit coupling is HSE06's, less the 0.10 eV that the coupling takes from the gap in r²SCAN+U on this structure."]}, "run_times": {"this_property": ["HSE06 single point with band energies (15 atoms, 36 k-points, bands at 3 k-points, spin-polarised): 71 s on 32 vCPUs (Intel Xeon)."]}}